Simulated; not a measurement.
{"material": "amorphous Ga₆₀Zn₄₀ oxide", "family": "amorphous oxide semiconductors", "design": {"base": "Zn", "second": "Ga", "second_percent": 60, "third": null, "third_percent": 0, "fourth": null, "fourth_percent": 0}, "nominal_atomic_percent": {"Ga": 26.09, "O": 56.52, "Zn": 17.39}, "method": "One cell of this glass, which learned potentials quenched from the melt and DFT then relaxed. One cell's values scatter about the glass's. Springs kept the hot anions from pairing. So fast a quench leaves more disorder than a real glass has, and the composition may really crystallise or unmix. VASP then calculated the cells in r²SCAN+rVV10 at one k-point, without spin. A cell counts as relaxed if no force is over 0.15 eV/Å. A learned potential proposes how the ions follow a strain or a field, and directions in which it slides are pinned. That can leave one cell's modulus a fifth too high. The moduli are Voigt's averages, an upper bound. Neighbours are counted within 1.32 times the cation's usual distance to its three nearest anions, and their means are over the cations. The mean bond length averages each kind of bond's median. The formation energy is from the elements' crystals and molecules, whose runs had their own cutoff and k-meshes, with no correction. The electrons' responses are plain r²SCAN's. ε∞ is from our DFT code, by perturbation theory on a 3×3×3 mesh, with the cells as VASP had relaxed them. The ions' part of κ is VASP's, with Born charges from a finite field at one k-point. The spectrum is VASP's, of independent electrons on a 3×3×3 mesh, with the empty bands raised by HSE06's shift. Tauc's line is fitted where α is 30,000 to 200,000 per cm, and no gap is given where it ends well below the cells' lowest transitions. The index is at 633 nm, from our DFT code's ε∞, with that spectrum's dispersion.", "check_against_measurements": {"summary": "Against measurements on dense films and bulk glasses of oxides and oxynitrides, this method's mean error, and its root-mean-square error in a change, were: density 1% low and 5% (45 cases); Young's modulus 18% low and 21% (29 cases); index 1% high and 3% (34 cases); dielectric constant κ 3% low and 37% (76 cases); Tauc gap 13% low and 23% (31 cases, and 1 with no value). Over amorphous materials of all sorts, they were 1% high and 2% for 50 bond lengths, and 1% high and 13% for 53 coordination numbers. No formation energy or thermal conductivity was compared. Those cases had ε∞ from VASP's finite field at one k-point, so the index and κ with our DFT code's ε∞ haven't been compared with measurements.", "properties": {"density": {"bar": "met", "least_change_taken_as_resolved": "12%"}, "Young's modulus": {"bar": "missed, with an error in a change of 21% (23% among films), against a bar of 11% and 64% for predicting no change", "least_change_taken_as_resolved": "26%"}, "refractive index": {"bar": "missed, with an error in a change of 4.1% among films, against a bar of 3.5% and 19% for predicting no change", "least_change_taken_as_resolved": "7%"}, "dielectric constant κ": {"bar": "missed, with an error in a change of 37% (45% among films), against a bar of 15% and 90% for predicting no change", "least_change_taken_as_resolved": "57%"}, "mean bond length": {"bar": "missed, with an error in a change of 2.7% among films, against a bar of 2% and 22% for predicting no change", "least_change_taken_as_resolved": "4%"}, "mean coordination number": {"bar": "missed, with an error in a change of 13% (15% among films), against a bar of 10% and 69% for predicting no change", "least_change_taken_as_resolved": "17%"}}}, "atoms_in_the_cell": {"Ga": 26, "O": 56, "Zn": 17}, "density_g_per_cm3": 5.242, "youngs_modulus_gpa": 97.886, "mean_coordination": 4.209, "mean_bond_length_angstrom": 1.911, "formation_energy_ev_per_atom": -1.841, "static_dielectric_constant": 11.915, "refractive_index": 1.958, "bulk_modulus_gpa": 86.273, "shear_modulus_gpa": 37.336, "electronic_dielectric_constant": 3.697, "hse06_gap_between_levels_at_gamma_ev": 3.23, "failures": [], "structure_from_the_learned_potential": {"cubic_cell_side_angstrom": 10.711, "positions_angstrom": {"Ga": [[4.809, 3.64, 4.253], [0.82, 3.559, 0.344], [0.144, 9.002, 8.875], [9.045, 0.177, 6.798], [6.962, 8.086, 3.998], [10.586, 5.525, 4.751], [1.605, 10.006, 2.962], [6.916, 2.22, 2.351], [3.238, 2.966, 9.314], [7.121, 5.997, 1.367], [5.482, 0.105, 3.284], [6.121, 3.659, 10.209], [3.229, 6.091, 8.914], [2.013, 2.656, 3.194], [10.001, 8.314, 3.953], [4.224, 9.215, 9.518], [5.424, 6.354, 6.202], [1.151, 0.95, 7.864], [8.835, 1.604, 0.274], [6.422, 6.582, 9.078], [1.842, 3.815, 6.322], [4.168, 8.757, 4.313], [9.864, 9.342, 0.897], [9.523, 2.767, 5.575], [2.509, 8.862, 6.851], [1.894, 0.412, 0.359]], "O": [[7.157, 6.487, 3.141], [3.588, 7.549, 10.126], [4.942, 2.386, 9.555], [9.884, 8.077, 10.215], [10.095, 1.457, 7.719], [7.925, 3.036, 6.439], [6.882, 4.796, 9.015], [0.746, 3.686, 2.22], [1.025, 10.586, 9.389], [5.931, 9.914, 9.722], [0.783, 5.376, 0.075], [7.242, 7.95, 8.095], [6.494, 3.658, 3.43], [9.605, 5.327, 8.493], [4.253, 10.579, 4.63], [5.719, 8.998, 3.014], [10.694, 3.809, 6.554], [10.554, 6.679, 3.249], [4.873, 6.383, 7.99], [2.267, 2.498, 7.799], [2.063, 2.271, 10.602], [4.156, 9.204, 7.694], [3.088, 8.938, 2.763], [3.614, 3.504, 2.848], [1.99, 2.401, 5.021], [7.223, 5.875, 6.098], [8.435, 8.596, 4.934], [9.564, 0.993, 5.156], [7.159, 2.363, 0.324], [5.753, 4.823, 0.896], [1.886, 1.01, 2.317], [9.073, 9.281, 2.529], [0.946, 9.644, 1.184], [2.181, 5.266, 7.61], [5.399, 1.222, 1.864], [4.542, 5.354, 4.952], [3.544, 10.455, 10.692], [6.968, 7.259, 10.71], [3.436, 4.648, 10.071], [7.012, 0.947, 3.912], [9.664, 9.316, 7.515], [7.208, 0.13, 6.836], [4.834, 2.435, 5.626], [10.185, 6.775, 6.0], [2.947, 7.847, 5.378], [1.448, 7.926, 8.09], [8.859, 1.91, 2.169], [2.047, 10.639, 6.647], [1.611, 4.988, 4.82], [8.839, 10.532, 10.602], [8.734, 5.147, 1.107], [5.66, 8.061, 5.446], [9.357, 4.179, 4.242], [0.559, 9.533, 4.313], [2.887, 6.213, 2.239], [10.044, 2.776, 10.267]], "Zn": [[7.984, 4.678, 7.433], [3.325, 1.152, 5.728], [6.045, 9.37, 7.188], [6.588, 1.687, 5.866], [7.632, 9.041, 9.831], [8.855, 0.277, 3.523], [3.185, 7.871, 1.238], [3.885, 4.774, 1.36], [0.457, 6.185, 7.566], [7.511, 4.992, 4.391], [9.449, 3.836, 2.306], [2.919, 6.221, 4.231], [5.32, 0.782, 10.689], [0.982, 5.897, 1.923], [8.622, 7.7, 6.711], [10.033, 3.358, 8.394], [9.661, 5.996, 10.316]]}}, "structure_relaxed_by_dft": {"cubic_cell_side_angstrom": 10.657, "positions_angstrom": {"Ga": [[4.792, 3.629, 4.216], [0.861, 3.567, 0.298], [0.15, 8.925, 8.877], [8.996, 0.126, 6.748], [6.979, 8.114, 3.961], [10.557, 5.447, 4.659], [1.582, 9.943, 2.998], [6.906, 2.207, 2.332], [3.244, 2.943, 9.241], [7.075, 5.984, 1.387], [5.419, 0.128, 3.253], [6.1, 3.636, 10.163], [3.151, 6.088, 8.864], [1.979, 2.664, 3.176], [9.995, 8.202, 4.1], [4.208, 9.18, 9.46], [5.385, 6.361, 6.171], [1.113, 0.936, 7.854], [8.827, 1.572, 0.255], [6.331, 6.572, 9.068], [1.844, 3.78, 6.279], [4.173, 8.718, 4.32], [9.81, 9.216, 0.96], [9.472, 2.731, 5.526], [2.471, 8.796, 6.805], [1.887, 0.394, 0.403]], "O": [[7.173, 6.483, 3.155], [3.58, 7.515, 10.076], [4.947, 2.359, 9.463], [9.821, 7.988, 10.192], [10.002, 1.445, 7.695], [7.867, 3.038, 6.379], [6.853, 4.798, 8.989], [0.752, 3.709, 2.17], [1.013, 10.521, 9.387], [5.916, 9.895, 9.625], [0.797, 5.38, 10.642], [7.191, 7.912, 8.085], [6.485, 3.648, 3.411], [9.533, 5.343, 8.387], [4.246, 10.539, 4.654], [5.71, 8.975, 2.964], [10.628, 3.814, 6.495], [10.501, 6.634, 3.183], [4.811, 6.351, 7.946], [2.259, 2.46, 7.737], [2.076, 2.24, 10.535], [4.114, 9.182, 7.637], [3.099, 8.925, 2.787], [3.59, 3.486, 2.816], [1.928, 2.353, 4.99], [7.206, 5.899, 6.082], [8.39, 8.64, 4.995], [9.533, 0.956, 5.119], [7.148, 2.334, 0.314], [5.722, 4.787, 0.916], [1.824, 1.004, 2.313], [9.029, 9.158, 2.597], [0.954, 9.523, 1.221], [2.146, 5.22, 7.545], [5.333, 1.271, 1.849], [4.552, 5.351, 4.892], [3.539, 10.362, 0.045], [6.878, 7.264, 0.043], [3.415, 4.624, 10.004], [6.974, 0.944, 3.884], [9.629, 9.224, 7.501], [7.163, 0.155, 6.82], [4.775, 2.454, 5.623], [10.15, 6.804, 5.837], [2.962, 7.753, 5.369], [1.456, 7.83, 8.081], [8.856, 1.863, 2.151], [1.986, 10.566, 6.625], [1.638, 4.927, 4.751], [8.818, 10.432, 10.584], [8.674, 5.114, 1.07], [5.66, 8.061, 5.416], [9.309, 4.122, 4.184], [0.608, 9.444, 4.396], [2.876, 6.22, 2.184], [10.003, 2.79, 10.192]], "Zn": [[7.901, 4.65, 7.396], [3.277, 1.141, 5.738], [6.013, 9.347, 7.167], [6.527, 1.688, 5.837], [7.608, 9.002, 9.791], [8.798, 0.224, 3.512], [3.196, 7.908, 1.229], [3.845, 4.757, 1.329], [0.433, 6.166, 7.461], [7.485, 4.973, 4.397], [9.404, 3.806, 2.248], [2.917, 6.187, 4.155], [5.309, 0.781, 10.637], [0.98, 5.926, 1.832], [8.542, 7.607, 6.704], [9.964, 3.357, 8.325], [9.581, 5.952, 10.228]]}}, "run_times": ["r²SCAN response to a field in our DFT code, 4 runs (99 to 101 atoms): 26 to 31 s each on one H100."]}